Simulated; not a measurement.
{"formula": "Y5Fe2Au", "space_group": "I4/mcm", "property": "orbital make-up of the electronic states", "method": {"name": "r²SCAN, with Löwdin's projections of the states", "program": "our DFT code", "known_error": "In our tests on 61 crystals, our DFT code and VASP agreed within 0.05 eV on a centre and 1 point on a share nine times in ten, but another choice of orbitals often changes a share by 10 to 60% of itself, and typically moves a centre by 0.1 eV, or by 0.3 for an early metal's d and 0.7 for a metal's p."}, "notes": ["Our DFT code projects the states on free atoms' orbitals, made orthogonal by Löwdin's method, and our own script averages over energy, so counts and shares are approximate.", "A shell's centre is the mean energy of the middle 80% of its filled states, over all its element's atoms, and its marks are the means around their 10% and 90% points. Its count includes its share of the bonds, so a formally empty shell has one too.", "Energies are from the Fermi level, and states are counted down to −12 eV, or −17 for Y 4d. A shell may have gaps between its marks, so its centre is a mean and needn't be a level. Weight in a distant band can pull a mark far out, and the centre too.", "Densities of states are of both spins, and are converged to about 5%, except beside narrow peaks and in dips. Those at the Fermi level are averaged over about 0.1 eV, so beside a steep edge they take in its tail.", "The rest of the states lies in shells that aren't named, such as most elements' outer s, or in no orbital, as between the atoms. Most metals' empty p shells aren't projected on, so their neighbours' counts and shares take in part of that weight.", "The d shell of Y is wide enough to take in part of the neighbours' states, so its weight in the filled states and at the Fermi level can be too high.", "These states are calculated without spin–orbit coupling, which would split Au 5d.", "The remaining notes are on the crystal's structure and ground state.", "r²SCAN puts the magnetic metals Cr, Fe and Co too low in energy beside many of their compounds, so one that has been made can seem unstable, most of all where that element is among its competing phases.", "r²SCAN can give a metal moments that are too large, or that the real one lacks, and can choose the wrong order."], "values": {"filled_shells": {"Y 4d": {"electrons_per_atom": 2.1, "centre_eV": -1.58, "lower_mark_eV": -4.1, "upper_mark_eV": -0.3}, "Fe 3d": {"electrons_per_atom": 6.8, "centre_eV": -2.36, "lower_mark_eV": -3.6, "upper_mark_eV": -0.8}, "Au 5d": {"electrons_per_atom": 9.5, "centre_eV": -5.0, "lower_mark_eV": -5.1, "upper_mark_eV": -4.8}}, "states_at_the_fermi_level_per_eV_per_atom": 0.76, "mean_states_per_eV_per_atom_in_ranges_from_the_fermi_level": {"−1.5 to 0 eV": 0.94, "−0.3 to 0 eV": 0.76, "0 to 0.3 eV": 0.91, "0 to 1.5 eV": 1.2}, "shares_at_the_fermi_level_percent": {"Y 4d": 61, "Fe 3d": 19, "Au 5d": 1, "the rest": 19}, "states_at_the_fermi_level_per_eV_per_atom_of_its_element": {"Y 4d": 0.74, "Fe 3d": 0.59, "Au 5d": 0.043}}, "structure": {"cell": {"a": 7.357, "c": 14.636}, "sites": [["Y", "4c", 0, 0, 0], ["Y", "16l", 0.1765, 0.6765, 0.1434], ["Fe", "8h", 0.3917, 0.8917, 0], ["Au", "4a", 0, 0, 0.25]], "relaxed_in": "r²SCAN", "starting_structure": "a guess, made by putting other elements into a known structure and scaling its cell"}, "ground_state": {"method": "r²SCAN", "program": "our DFT code", "energy_above_hull_meV_per_atom": 85, "magnetic_order": "ferromagnetic"}, "notes_on_the_results": {"notes": ["Within 1.5 eV of the Fermi level the density of states, per eV and atom and averaged over about 0.1 eV, is highest (1.57) at +0.80 eV. Within 1.5 eV of the Fermi level it is lowest (0.58) at the lower end of that range."]}, "run_times": {"this_property": ["Our DFT code, r²SCAN single point with density of states (16 atoms, 6×6×6 k-mesh, 10×10×10 k-mesh for the density of states, spin-polarised): 2.3 min on 16 vCPUs (Intel Xeon)."]}}